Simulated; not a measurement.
{"molecule": "AsCl2(OEt)", "what": "The cross section and rate for the ionisation of dichloro(ethoxy)arsine by electrons, with its polarisability, in the gas", "formula": "C2H5AsCl2O", "ligands": {"OEt": "ethoxo"}, "about": "Each species is calculated as one molecule in vacuum, in its lowest form found. Molecules are chosen to fill series, and some have never been made.", "series": ["The ions of MCl2(OEt), in the gas", "The ions of AsCl2X, in the gas", "The ions of AsCl₃₋ₙ(OEt)ₙ, in the gas"], "method": {"structure": "The lowest form found of the neutral, a singlet, from starts that the learned potential OrbMol-v2 proposed. It was relaxed in ωB97X-D3(BJ), in PySCF.", "cross_section": "The binary-encounter-Bethe (BEB) model of Kim and Rudd (Phys. Rev. A 50, 3954), a formula with no fitted constant, on the binding and kinetic energies of Hartree–Fock orbitals from PySCF 2.15.1. Those are in def2-TZVP. The level with the largest share (94%) of the orbital that ωB97X-D3(BJ)'s ion lacks is moved to ωB97M-V's vertical ionisation energy, as is any that lies above that, and the others keep Hartree–Fock's energies, which are often too deep. The rates depend strongly on those levels, so they're rougher than the peak. It's the total over all the ions that a collision gives, but leaves out excitation followed by autoionisation. Orbitals of like energies are listed together. Atoms beyond Ne have that basis uncontracted, and SBKJC core potentials, after Huo and Kim (Chem. Phys. Lett. 319, 576). Ionisation from those cores is left out.", "on_G₀W₀'s_levels": "The same sum, on ωB97X-D3(BJ)'s orbitals in that basis, with their binding energies from PySCF's G₀W₀ (density-fitted, by analytic continuation), and with no level moved. Each estimates a band of the photoelectron spectrum, without spin–orbit coupling, though beyond about 20 eV a real band often breaks up into satellites. Levels that DFT puts deeper than 40 eV only keep DFT's energies, and are marked so. A level's make-up is Löwdin's, in the free atoms' orbitals.", "dipole_and_polarisability": "ωB97M-V without its VV10 term, in PySCF, with all electrons in x2c-TZVPPall and diffuse functions. The polarisability is the electronic part alone, from the dipole in small static fields."}, "checks_against_measurements": ["On 13 measured peak cross sections of main-group molecules (etchants, CO2 and halides of Si, Ga, Ge and Sn), BEB on Hartree–Fock's levels is off by a mean of 1.54 Å² (20.6%), and it misses the limits that were set beforehand (20% in values, 50% in their differences, and 85% of those with the right sign). Its mean signed error is -9.8%, and its largest is 3.71 Å². Its differences between related molecules are 38% off, and 10 of the 11 that are clearly not zero have the right sign. On those 13, BEB on G₀W₀'s levels is off by 22.7%, and misses the limits too. On 7 more (alcohols, oxides of nitrogen and C2H2), which are too few to judge, the two are off by 12.5% and 20.6%, or 16.1% and 19.5% with a rough value for SiMe4.", "The rates, and the cross sections away from the peak, aren't checked.", "On 240 measured photoelectron bands up to 20 eV, of 50 small closed-shell molecules with no metal (matched in order), G₀W₀ is off by a mean of 0.24 eV (1.6%) and at most 1.0 eV, which passes the limit of 3% that was set beforehand. On 58 measured first bands of closed shells, many with heavy atoms, G₀W₀ is off by a mean of 0.15 eV (1.3%) and at most 0.5 eV, which passes the limit of 3% that was set beforehand. Radicals' aren't checked.", "On 16 measured polarisabilities (of hydrides, halides, three metallocenes and OsO4), ωB97M-V is off by a mean of 0.31 Å³ (3.6%), which passes the limit of 6% that was set beforehand, as do its trends. It had no case like this one, so this counts as unchecked."], "vertical_ionisation_energy_eV": {"ωB97M-V": 10.59, "PBE0-D3(BJ)": 10.39, "r²SCAN-D4": 10.18, "B2GP-PLYP-D3(BJ)": 10.52, "CCSD(T)": 10.6}, "Hartree–Fock_orbitals_[binding_eV,kinetic_eV,electrons]": [[11.1, 24.3, 2, "moved to the ionisation energy"], [12.2, 25.3, 2], [12.7, 25.8, 2], [12.7, 44.0, 2], [12.9, 33.5, 2], [13.6, 35.3, 2], [13.9, 23.8, 2], [14.4, 27.4, 2], [14.9, 29.1, 2], [15.6, 29.1, 2], [16.5, 41.5, 2], [17.7, 33.1, 2], [18.3, 31.9, 2], [21.6, 29.1, 2], [23.6, 36.0, 2], [28.0, 38.2, 2], [29.4, 14.8, 2], [30.5, 14.3, 2], [37.6, 66.9, 2], [306.4, 435.9, 4], [560.3, 794.4, 2]], "BEB_cross_section_Å²": {"12 eV": 0.191, "15 eV": 1.53, "20 eV": 5.03, "30 eV": 10.2, "50 eV": 14.6, "70 eV": 15.6, "100 eV": 15.3, "200 eV": 12.1, "500 eV": 7.07, "1000 eV": 4.28}, "its_peak": {"eV": 76, "Å²": 15.7}, "BEB_rate_coefficient_for_Maxwellian_electrons_m³_per_s": {"kT = 2 eV": {"value": 2.2e-16, "with_the_methods'_highest_and_lowest_ionisation_energies": [2.2e-16, 2.5e-16]}, "kT = 3 eV": {"value": 2.2e-15, "with_the_methods'_highest_and_lowest_ionisation_energies": [2.2e-15, 2.4e-15]}, "kT = 5 eV": {"value": 1.7e-14, "with_the_methods'_highest_and_lowest_ionisation_energies": [1.7e-14, 1.8e-14]}, "kT = 10 eV": {"value": 1e-13, "with_the_methods'_highest_and_lowest_ionisation_energies": [1e-13, 1e-13]}}, "on_G₀W₀'s_levels": {"G₀W₀_levels_[binding_eV,kinetic_eV,electrons,make-up]": [[10.7, 25.8, 2, "52% Cl 3p, 24% As 4p"], [11.3, 39.9, 2, "50% Cl 3p, 33% O 2p"], [11.5, 35.3, 2, "61% Cl 3p, 24% O 2p"], [11.8, 25.0, 2, "93% Cl 3p"], [11.8, 40.7, 2, "52% Cl 3p, 34% O 2p"], [12.6, 33.2, 2, "41% Cl 3p, 27% C 2p"], [12.9, 23.8, 2, "71% Cl 3p"], [13.6, 29.7, 2, "37% C 2p, 28% H 1s"], [14.2, 29.6, 2, "48% C 2p, 34% H 1s"], [14.5, 25.2, 2, "47% Cl 3p"], [15.0, 39.3, 2, "41% C 2p, 33% O 2p"], [16.4, 34.3, 2, "26% O 2p, 23% C 2p"], [16.7, 29.7, 2, "51% C 2p, 21% H 1s"], [19.5, 31.5, 2, "20% As 4s"], [21.1, 34.3, 2, "24% C 2s, 20% H 1s"], [24.6, 39.0, 2, "49% C 2s, 23% H 1s"], [24.8, 14.9, 2, "90% Cl 3s"], [26.0, 15.1, 2, "70% Cl 3s"], [31.7, 65.8, 2, "64% O 2s"], [280.4, 435.5, 4, "99% C 1s", "DFT's"], [523.8, 793.8, 2, "100% O 1s", "DFT's"]], "BEB_cross_section_Å²": {"12 eV": 0.29, "15 eV": 2.26, "20 eV": 6.34, "30 eV": 12.1, "50 eV": 16.8, "70 eV": 17.8, "100 eV": 17.2, "200 eV": 13.5, "500 eV": 7.81, "1000 eV": 4.7}, "its_peak": {"eV": 72, "Å²": 17.8}, "BEB_rate_coefficient_for_Maxwellian_electrons_m³_per_s": {"kT = 2 eV": 3.1e-16, "kT = 3 eV": 3e-15, "kT = 5 eV": 2.2e-14, "kT = 10 eV": 1.2e-13}, "agreement": "Its first level, at 10.73 eV, is 1% above ωB97M-V's vertical ionisation energy without its spin–orbit shift. Its peak is 13% above that on Hartree–Fock's levels, and its rate at kT = 3 eV is 35% above theirs."}, "in_ωB97M-V": {"dipole_moment_D": 1.51, "mean_polarisability_Å³": 13.2}, "atoms_in_ωB97X-D3(BJ)_Å": "As 0.000 0.000 0.000; Cl 1.380 -1.489 -0.798; Cl 0.247 1.471 -1.592; C -3.231 -1.721 -1.785; C -1.819 -1.176 -1.786; O -1.520 -0.707 -0.461; H -3.323 -2.549 -1.078; H -3.486 -2.086 -2.783; H -3.944 -0.943 -1.506; H -1.716 -0.343 -2.487; H -1.096 -1.949 -2.059", "run_times": ["ωB97X-D3(BJ) relaxations of a neutral species, with its vibrations, and its single points in four functionals and with spin–orbit coupling, and its ions at that structure, its Hartree–Fock orbitals and its dipole in small fields, in PySCF (11 atoms): 954 s on 8 vCPUs (AMD EPYC).", "ωB97X-D3(BJ) single points of a neutral and its cation, with the neutral's Hartree–Fock orbitals and G0W0 levels, in PySCF (11 atoms): 81 s on 4 vCPUs (Intel Xeon)."]}